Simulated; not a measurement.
{"material": "amorphous SiO₂/largely crystalline HfO₂ with an oxide layer of 75% Sr and 25% La", "family": "dipole layers between amorphous silica and largely crystalline hafnia", "design": {"dopant": "La", "codopant": "Sr", "share": 75}, "added_cations_1e14_per_cm2": {"La": 1.81, "Sr": 5.44}, "method": "Learned potentials made this structure. NEP89 quenched the two films, and PET-MAD relaxed them, and then, with every mass set to 25 u, melted the middle of the stack at 5000 K, held it at 3200 K for 4.5 ps, cooled it to 1400 K in 9 ps and then to 100 K, and relaxed it. r²SCAN at 500 eV (PAW, Γ point, dipole correction) then relaxed it for up to 12 steps, towards 0.12 eV/Å. Atoms tagged 0 stayed where the potentials put them, and those tagged 2 moved as one body. The undoped stacks' and crystalline oxides' values were calculated beforehand in the DFT code, with the same PAW files. A threshold shift is the vacuum step of a blank, which is the same stack with a layer of HfO₂, less this stack's.", "check_against_measurements": "This method missed its check: for six elements, differences between mean shifts were 0.32 V off, where 0.25 was allowed and predicting no change gives 0.44. That supports a large change's direction, and not its size. The other quantities are unchecked. Measured with Sr alone, in other stacks: the most negative of five caps of unknown dose (Kirsch et al., Applied Physics Letters, 2008), whose shifts were 0.25 to 0.6 V in size (Sivasubramani et al., VLSI Symposium 2007).", "limits": "There is no silicon channel, gate metal or fixed charge, and the layer was put at the interface by hand. The potentials have no explicit long-range electrostatics. PET-MAD's energies favour large dipoles more than r²SCAN's do, so it probably exaggerates differences between layers. The slab's free faces can set its gap. The melt's height is fixed by an assumed volume for each oxide, which the added thickness mostly repeats.", "note": "This is one small glass. Its step scatters from glass to glass by 0.6 to 1.2 V, depending on the layer, so only the mean of many is a prediction. A state's shares are as the DFT code divides it among the atoms, and another division would give other shares.", "zero_of_the_shifts": "The blank only adds HfO₂ to HfO₂, which should shift nothing, yet its vacuum step lies 0.26 ± 0.05 V from that of the stack with no layer, for an unknown cause. So the zero of these shifts is unsure by about that much, and those from the blank were mostly more negative than the measured ones.", "threshold_shift_of_all_cells_V": {"mean": -1.017, "standard_error": 0.077, "cells": 128, "mean_from_the_stack_with_no_layer": -0.752}, "r2SCAN": {"vacuum_step_hafnia_less_silica_eV": -1.138, "slab_gap_eV": 3.631, "highest_filled_state_shares": {"O": 0.94, "Si": 0.04, "Hf": 0.0, "Sr": 0.02, "La": 0.0}, "lowest_empty_state_shares": {"O": 0.4, "Si": 0.0, "Hf": 0.6, "Sr": 0.0, "La": 0.0}, "threshold_shift_V": -0.758, "largest_force_left_eV_per_angstrom": 1.017, "dopants": {"La": {"effective_coordination_number": 5.48, "oxygen_bond_angstrom": 2.433, "share_of_its_oxygens_on_Si": 0.36, "share_of_its_oxygens_on_Hf": 0.73}, "Sr": {"effective_coordination_number": 4.84, "oxygen_bond_angstrom": 2.53, "share_of_its_oxygens_on_Si": 0.68, "share_of_its_oxygens_on_Hf": 0.36}}, "Si_O_Si_bridges": 42, "oxygens_on_one_Si": 12, "O_O_bonds": 0}, "structure_from_the_learned_potentials": {"cell_angstrom": [10.5, 10.5, 29.0], "elements": "O O O O Si Si O Si Si Si Si O O Si O O O O Si O O O Si O O O Si Si O Si Si Si Si O O O O Si O O O Si O Si O O O O Si O O O O O O Si Si O Si O O O O O Si O O O O Si O O Hf O O O O O O O O O O O O O O Hf O Hf O Hf O O Hf O O O O O Hf Hf O Hf O O O O O Hf O Hf Hf Hf O Hf O Hf O Hf O O O O O O Hf Hf Hf O Hf O O O Hf Hf Hf O O O O Hf Hf O Sr O Sr O O La O Sr Sr O Sr Sr La O O O O", "tags": "11100110101111110100100100100100010101110111101110000011010011101010010111211112112221122211221212112121222222211222121212121112221211212112111211111111111111111", "positions_angstrom": [[1.86, 3.198, 10.348], [0.552, 6.276, 13.592], [3.004, 1.925, 14.93], [1.158, 9.436, 7.183], [10.282, 9.322, 7.989], [7.759, 4.819, 11.304], [6.287, 9.889, 12.5], [3.871, 9.848, 6.497], [1.799, 2.534, 14.071], [7.702, 5.45, 6.449], [3.762, 0.259, 9.385], [4.468, 6.393, 10.936], [1.17, 5.575, 11.076], [10.488, 6.152, 12.055], [7.068, 10.018, 15.22], [10.316, 1.625, 10.916], [6.388, 6.367, 6.25], [1.584, 9.071, 11.893], [8.786, 3.986, 8.842], [4.925, 8.612, 6.327], [10.284, 4.487, 9.14], [4.45, 1.598, 8.819], [5.206, 7.167, 7.01], [9.644, 10.03, 12.091], [5.641, 7.363, 8.575], [8.546, 9.056, 5.409], [6.178, 9.325, 14.035], [4.771, 2.083, 7.306], [7.656, 3.997, 5.714], [1.241, 4.589, 9.781], [1.164, 9.407, 5.571], [3.706, 4.853, 7.906], [9.131, 0.048, 5.812], [4.942, 4.841, 8.994], [3.899, 6.18, 6.97], [8.083, 3.629, 10.232], [9.299, 10.493, 7.442], [7.231, 2.89, 13.477], [7.651, 0.505, 10.601], [6.372, 7.733, 14.104], [9.624, 7.906, 7.529], [0.136, 9.018, 11.212], [4.573, 9.555, 14.411], [8.93, 0.908, 11.553], [2.377, 0.673, 10.17], [0.422, 7.996, 5.163], [4.89, 10.029, 10.35], [6.976, 5.974, 10.497], [5.517, 6.206, 9.766], [3.931, 3.467, 7.074], [6.352, 2.299, 7.173], [4.395, 0.877, 6.262], [0.125, 0.099, 5.106], [2.744, 9.601, 5.313], [5.763, 2.488, 14.044], [1.455, 1.756, 10.991], [9.46, 7.758, 5.893], [9.977, 7.559, 11.484], [7.792, 2.586, 6.52], [8.871, 6.288, 5.673], [6.807, 4.144, 12.418], [8.248, 1.773, 12.761], [9.154, 5.234, 12.011], [8.246, 1.367, 5.53], [6.091, 0.406, 11.214], [8.867, 2.793, 7.731], [2.049, 1.863, 12.512], [2.251, 5.004, 8.604], [7.91, 5.144, 8.054], [1.903, 5.708, 14.422], [3.472, 9.816, 8.085], [0.005, 9.351, 9.605], [1.82, 2.547, 18.531], [6.611, 2.158, 16.741], [1.445, 9.475, 23.891], [3.213, 6.565, 13.97], [2.641, 9.359, 16.319], [8.281, 4.274, 18.309], [5.834, 4.306, 18.219], [6.687, 5.976, 23.894], [3.445, 9.463, 20.132], [3.45, 7.093, 17.984], [1.759, 7.724, 22.075], [9.502, 9.48, 23.842], [9.499, 5.984, 23.849], [0.658, 7.553, 17.978], [0.416, 2.494, 20.035], [5.54, 0.727, 23.463], [4.29, 4.234, 21.881], [8.132, 5.98, 22.372], [3.352, 1.258, 17.996], [4.256, 7.578, 19.759], [4.289, 0.727, 21.876], [7.015, 4.229, 22.079], [6.984, 6.06, 18.575], [7.014, 0.728, 22.078], [3.114, 4.17, 18.176], [4.245, 5.987, 23.84], [8.401, 6.064, 20.193], [0.559, 4.116, 18.071], [5.543, 4.228, 23.466], [4.286, 0.816, 19.712], [7.013, 7.728, 22.081], [4.431, 4.255, 19.733], [1.762, 0.727, 22.074], [9.542, 0.728, 21.888], [9.501, 2.478, 23.843], [6.688, 9.478, 23.894], [1.76, 4.231, 22.069], [2.877, 9.476, 22.358], [4.246, 9.479, 23.831], [9.827, 0.804, 19.731], [1.016, 9.484, 17.418], [0.297, 0.726, 23.469], [9.541, 4.231, 21.889], [5.539, 7.728, 23.467], [10.259, 9.506, 15.932], [0.298, 4.227, 23.47], [8.482, 7.792, 18.12], [0.295, 7.725, 23.473], [0.264, 9.494, 19.552], [1.444, 5.973, 23.893], [8.279, 9.501, 20.261], [1.444, 2.48, 23.886], [3.017, 5.92, 20.2], [3.035, 2.498, 20.235], [7.038, 2.579, 18.604], [2.88, 5.978, 22.361], [8.13, 9.478, 22.37], [4.247, 2.479, 23.83], [9.738, 4.235, 19.721], [6.688, 2.478, 23.89], [8.434, 0.764, 18.22], [0.61, 0.978, 17.955], [8.132, 2.478, 22.369], [9.865, 7.638, 19.683], [2.879, 2.48, 22.356], [5.55, 2.484, 19.959], [8.401, 2.456, 20.226], [9.542, 7.725, 21.888], [0.422, 5.921, 19.839], [1.786, 5.825, 18.178], [7.362, 9.5, 18.566], [4.289, 7.727, 21.878], [1.462, 10.095, 14.181], [6.543, 6.48, 16.644], [8.473, 7.656, 15.504], [2.051, 4.148, 13.863], [0.433, 1.899, 14.546], [4.774, 0.966, 15.965], [5.566, 5.96, 20.04], [6.111, 4.29, 15.78], [8.928, 1.373, 15.746], [5.815, 0.268, 18.555], [4.304, 3.685, 11.962], [3.898, 8.239, 12.125], [4.279, 7.583, 15.892], [5.448, 1.811, 11.421], [8.082, 3.526, 14.666], [5.951, 8.081, 18.788], [1.821, 5.846, 16.023]]}, "structure_after_r2SCAN": {"cell_angstrom": [10.5, 10.5, 29.0], "elements": "O O O O Si Si O Si Si Si Si O O Si O O O O Si O O O Si O O O Si Si O Si Si Si Si O O O O Si O O O Si O Si O O O O Si O O O O O O Si Si O Si O O O O O Si O O O O Si O O Hf O O O O O O O O O O O O O O Hf O Hf O Hf O O Hf O O O O O Hf Hf O Hf O O O O O Hf O Hf Hf Hf O Hf O Hf O Hf O O O O O O Hf Hf Hf O Hf O O O Hf Hf Hf O O O O Hf Hf O Sr O Sr O O La O Sr Sr O Sr Sr La O O O O", "tags": "11100110101111110100100100100100010101110111101110000011010011101010010111211112112221122211221212112121222222211222121212121112221211212112111211111111111111111", "positions_angstrom": [[1.784, 3.284, 10.469], [0.396, 6.614, 13.401], [3.15, 2.739, 14.681], [1.158, 9.436, 7.183], [10.282, 9.322, 7.989], [7.734, 4.868, 11.25], [6.112, 10.231, 12.753], [3.871, 9.848, 6.497], [1.654, 2.683, 14.032], [7.702, 5.45, 6.449], [3.718, 0.286, 9.402], [4.452, 6.331, 10.935], [1.114, 5.771, 10.958], [10.375, 6.298, 11.893], [6.375, 9.731, 15.614], [10.213, 1.661, 10.831], [6.388, 6.367, 6.25], [1.397, 9.061, 11.85], [8.786, 3.986, 8.842], [4.925, 8.612, 6.327], [10.283, 4.477, 9.124], [4.45, 1.598, 8.819], [5.206, 7.167, 7.01], [9.501, 10.08, 12.009], [5.641, 7.363, 8.575], [8.546, 9.056, 5.409], [5.846, 9.334, 14.086], [4.771, 2.083, 7.306], [7.656, 3.997, 5.714], [1.222, 4.653, 9.786], [1.164, 9.407, 5.571], [3.706, 4.853, 7.906], [9.131, 0.048, 5.812], [4.956, 4.846, 8.966], [3.899, 6.18, 6.97], [8.048, 3.643, 10.214], [9.299, 10.493, 7.442], [7.178, 2.995, 13.447], [7.499, 0.53, 10.689], [6.235, 7.82, 13.839], [9.624, 7.906, 7.529], [-0.017, 9.061, 11.13], [4.212, 9.466, 14.296], [8.822, 1.005, 11.516], [2.312, 0.761, 10.148], [0.422, 7.996, 5.163], [4.757, 10.03, 10.459], [6.982, 6.029, 10.441], [5.504, 6.204, 9.757], [3.931, 3.467, 7.074], [6.352, 2.299, 7.173], [4.395, 0.877, 6.262], [0.125, 0.099, 5.106], [2.744, 9.601, 5.313], [5.708, 2.444, 13.746], [1.349, 1.798, 10.988], [9.46, 7.758, 5.893], [9.753, 7.63, 11.255], [7.792, 2.586, 6.52], [8.871, 6.288, 5.673], [6.791, 4.242, 12.378], [8.312, 1.931, 12.766], [9.142, 5.268, 11.93], [8.246, 1.367, 5.53], [5.934, 0.488, 11.3], [8.867, 2.793, 7.731], [1.796, 1.815, 12.556], [2.251, 5.004, 8.604], [7.91, 5.144, 8.054], [1.483, 5.722, 14.296], [3.472, 9.816, 8.085], [-0.023, 9.466, 9.567], [1.034, 2.544, 18.262], [5.817, 2.094, 16.498], [0.646, 9.461, 23.583], [2.999, 6.298, 14.06], [2.089, 9.424, 16.15], [7.512, 4.23, 18.04], [5.059, 4.268, 17.945], [5.889, 5.963, 23.586], [2.662, 9.46, 19.822], [2.599, 7.164, 17.727], [0.961, 7.711, 21.766], [8.704, 9.466, 23.533], [8.701, 5.97, 23.54], [-0.153, 7.544, 17.678], [-0.376, 2.464, 19.752], [4.742, 0.714, 23.154], [3.491, 4.221, 21.573], [7.333, 5.967, 22.064], [2.571, 1.227, 17.727], [3.511, 7.593, 19.447], [3.491, 0.714, 21.568], [6.217, 4.216, 21.77], [6.256, 5.985, 18.27], [6.216, 0.715, 21.77], [2.326, 4.167, 17.928], [3.447, 5.973, 23.531], [7.61, 6.029, 19.908], [-0.239, 4.085, 17.78], [4.745, 4.215, 23.157], [3.521, 0.816, 19.446], [6.215, 7.715, 21.772], [3.658, 4.257, 19.446], [0.964, 0.714, 21.766], [8.743, 0.715, 21.58], [8.703, 2.465, 23.534], [5.89, 9.465, 23.586], [0.962, 4.217, 21.76], [2.079, 9.463, 22.05], [3.448, 9.466, 23.523], [9.028, 0.742, 19.456], [0.428, 9.456, 17.246], [-0.501, 0.713, 23.161], [8.742, 4.217, 21.581], [4.741, 7.714, 23.158], [9.71, 9.492, 15.728], [-0.501, 4.214, 23.161], [7.685, 7.69, 17.828], [-0.503, 7.712, 23.164], [-0.449, 9.463, 19.318], [0.645, 5.96, 23.584], [7.491, 9.467, 19.829], [0.646, 2.467, 23.577], [2.256, 5.936, 19.898], [2.249, 2.483, 19.943], [6.254, 2.537, 18.35], [2.082, 5.965, 22.052], [7.331, 9.465, 22.062], [3.448, 2.466, 23.522], [8.961, 4.211, 19.446], [5.89, 2.465, 23.581], [7.693, 0.796, 17.912], [-0.146, 0.934, 17.704], [7.333, 2.465, 22.06], [9.047, 7.652, 19.392], [2.08, 2.466, 22.048], [4.758, 2.485, 19.703], [7.613, 2.429, 19.947], [8.744, 7.712, 21.58], [-0.382, 5.913, 19.551], [0.996, 5.819, 17.934], [6.604, 9.507, 17.972], [3.491, 7.713, 21.57], [0.931, 9.99, 14.056], [5.88, 6.321, 16.298], [8.104, 7.31, 15.382], [1.301, 4.244, 13.592], [0.561, 1.823, 14.856], [4.046, 0.878, 15.857], [4.806, 5.996, 19.706], [5.222, 4.131, 15.452], [8.736, 1.559, 15.74], [5.085, 0.268, 18.342], [4.266, 3.708, 12.024], [3.637, 8.112, 12.102], [3.922, 7.587, 15.896], [5.324, 1.915, 11.193], [7.817, 3.641, 14.755], [5.086, 8.104, 18.224], [1.071, 5.808, 15.832]]}, "run_times": ["melt and quench of 2 cells with the learned potential PET-MAD, 64 runs (161 atoms): 2,054 to 5,359 s each on 4 vCPUs (AMD EPYC, Intel Xeon).", "r²SCAN relaxation, 128 runs (161 atoms): 134 to 1,491 s each on 16 vCPUs (AMD EPYC, Intel Xeon).", "HSE06 single point, 4 runs (161 atoms): 350 to 534 s each on 16 vCPUs (AMD EPYC)."]}